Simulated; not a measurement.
{"formula": "Ti12In3Sn", "space_group": "Pmmm", "property": "a calculation that gave no result", "of": {"calculation": "small strains"}, "method": {"name": "small strains, for the crystal as relaxed in r²SCAN", "program": "The DFT code for the ground state"}, "notes": ["The remaining notes are on the crystal's structure and ground state.", "r²SCAN can give a metal moments that are too large, or that the real one lacks, and can choose the wrong order."], "caution": "The crystal's structure or ground state is in some doubt; see the notes after the results.", "structure": {"cell": {"a": 5.28, "b": 5.276, "c": 10.556}, "sites": [["Ti", "2i", 0.2497, 0, 0], ["Ti", "2j", 0.2502, 0, 0.5], ["Ti", "2r", 0, 0.5, 0.1248], ["Ti", "2r", 0, 0.5, 0.3752], ["Ti", "4v", 0.5, 0.25, 0.2501], ["In", "1f", 0.5, 0.5, 0], ["In", "2q", 0, 0, 0.2504], ["Sn", "1h", 0.5, 0.5, 0.5]], "relaxed_in": "r²SCAN", "starting_structure": "a calculated one from the Alexandria database"}, "ground_state": {"method": "r²SCAN", "program": "dft", "energy_above_hull_meV_per_atom": 14, "magnetic_order": "ferromagnetic", "kind_of_order_is_decided_in_this_method": false}, "notes_on_the_results": {"notes": ["A strained cell's electrons did not reach self-consistency.", "The remaining notes are on the crystal's structure and ground state.", "The magnetic order is undecided, since the lowest states are too close to rank with confidence."]}, "run_times": {"this_calculation": ["r²SCAN relaxation in a fixed cell for the elastic constants, with its SCF unconverged, 4 runs (16 atoms, 864 k-points, spin-polarised): 20 to 29 min each on 16 vCPUs (Intel Xeon), summing to 96 min."]}}